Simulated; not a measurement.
{"formula": "Cs2NaScF6", "space_group": "Fm-3m", "property": "Seebeck coefficient against doping and temperature", "of": {"carriers": "holes"}, "method": {"name": "Boltzmann equation at a constant relaxation time, on r²SCAN's bands with spin–orbit coupling", "program": "The DFT code and BoltzTraP2 26.3.1", "known_error": "In our only tests with gaps over 1 eV in r²SCAN, on three oxides and TiCoSb, whose gaps reach 2.2 eV, it fell short of all 14 measured coefficients, typically by a third."}, "notes": ["BoltzTraP2 interpolated the bands from 18 k-points that symmetry leaves distinct, and misses further points near the edges by about 2 meV.", "Each mass is that of one parabolic band with as many holes and the same conductivity or Seebeck coefficient.", "While one sign of carrier conducts, the coefficient depends on how the relaxation time changes with energy, and not on its length. The second set of values has scattering in proportion to the density of states, which in doped crystals missed measurements by more, nearly always falling short, and sometimes had the wrong sign.", "Doping only moves the Fermi level in the static crystal's bands, which is crude at 10²¹ per cm³. Phonon drag and polarons are left out, and whether the crystal can be so doped or so heated isn't calculated.", "The remaining notes are on the crystal's structure and ground state.", "The gap of a halide in r²SCAN is typically 25 to 35% too narrow, by our tests."], "caution": "Some of these results are doubtful; see the notes after them.", "values": {"net_doping_per_cm3": [1e+18, 1e+19, 1e+20, 1e+21], "seebeck_coefficient_microvolt_per_K": {"300 K": [831, 633, 435, 242], "600 K": [912, 714, 516, 319], "900 K": [944, 745, 547, 349]}, "seebeck_coefficient_with_scattering_by_density_of_states_microvolt_per_K": {"300 K": [772, 573, 375, 181], "600 K": [876, 678, 480, 285], "900 K": [933, 736, 538, 341]}, "conductivity_over_relaxation_time_1e18_per_ohm_m_s": {"300 K": [0.0027, 0.027, 0.27, 2.5], "600 K": [0.0017, 0.017, 0.17, 1.7], "900 K": [0.0014, 0.014, 0.13, 1.3]}, "fermi_level_below_the_valence_band_top_eV": {"300 K": [-0.2, -0.14, -0.08, -0.01], "600 K": [-0.45, -0.33, -0.21, -0.09], "900 K": [-0.72, -0.54, -0.36, -0.18]}, "conductivity_mass_in_electron_masses": {"300 K": [11, 11, 11, 11], "600 K": [16, 16, 16, 17], "900 K": [21, 21, 21, 21]}, "seebeck_mass_in_electron_masses": {"300 K": [14, 14, 14, 14], "600 K": [13, 13, 13, 13], "900 K": [11, 11, 11, 11]}, "highest_power_factor_over_relaxation_time_1e10_W_per_m_K2_s": {"300 K": 15, "600 K": 17, "900 K": 16}, "doping_at_that_power_factor_per_cm3": {"300 K": 1e+21, "600 K": 1e+21, "900 K": 1e+21}, "seebeck_coefficient_at_that_power_factor_microvolt_per_K": {"300 K": 242, "600 K": 319, "900 K": 349}, "gap_of_these_bands_eV": 7.62}, "structure": {"cell": {"a": 8.823}, "sites": [["Cs", "8c", 0.25, 0.25, 0.25], ["Na", "4a", 0, 0, 0], ["Sc", "4b", 0.5, 0.5, 0.5], ["F", "24e", 0.2697, 0, 0]], "relaxed_in": "r²SCAN", "starting_structure": "a calculated one from the Materials Project"}, "ground_state": {"method": "r²SCAN", "program": "dft", "energy_above_hull_meV_per_atom": 0, "magnetic_order": "none"}, "notes_on_the_results": {"notes": ["The holes are so heavy that they may hop rather than move in bands, which the calculation assumes.", "The bands have a gap of 7.62 eV, against a gap of 7.68 eV without spin–orbit coupling.", "Within 0.3 eV of their top, the valence bands have maxima at a point near k = (0.15, 0.15, 0.15) (one valley), at Γ (one valley, 0.02 eV lower), at Γ (one valley, shared by 2 bands, 0.05 eV lower), at Γ (one valley, 0.08 eV lower) and further off at other points. Here k is in the reciprocal axes of the conventional cell. Valleys with a barrier of under 15 meV between them count as one.", "The highest power factor is sought among the dopings of 10¹⁷ to 10²¹ per cm³ that give the coefficient the carriers' own sign, and leave the Fermi level within 0.5 eV of the gap. At 300, 600 and 900 K it is still rising at one of those limits."]}, "run_times": {"this_property": ["r²SCAN+SOC single point with band energies, 2 runs (10 atoms, 4×4×4 k-mesh): 5 s (bands at 16 k-points) and 9 s (bands at 26 k-points) on 16 vCPUs (AMD EPYC).", "BoltzTraP2, band interpolation and Boltzmann transport (10 atoms, 19 bands, 18 irreducible k-points): 10 s on 4 vCPUs (Intel Xeon).", "BoltzTraP2, band interpolation and search for valleys (10 atoms, 19 bands, 18 irreducible k-points): 3 s on 4 vCPUs (Intel Xeon).", "Together these used 4.6 vCPU-minutes."]}}